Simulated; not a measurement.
{"material": "Fm-3m Pt(111) on Cmcm ZrSi₂(021)", "family": "joints between two conductors", "design": {"substrate": "ZrSi2", "film": "Pt", "fit": 1}, "method": "One abrupt interface between two stoichiometric slabs in vacuum, at 0 K, with the film strained to the substrate. Indices are on the axes of each space group's standard setting. Each crystal was relaxed beforehand in r²SCAN+rVV10 in VASP. The learned potential PET-MAD ranked its faces and endings, and with D3 chose the arrangement, and but for magnetic metals and some other magnets set the film's thinning and inner displacements and each slab's far face, which DFT holds as they are. r²SCAN+rVV10 in our DFT code (PAW, 480 eV, dipole correction) relaxed up to 6 Å on each side of the interface, and the same atoms of each slab alone, for up to three pairs of endings. The values are those of the pair with the highest work of separation less the cost of its two cuts, which is the potential's less what the bare slabs gain in DFT.", "check_against_measurements": {"summary": "The works were compared with published values for 30 pairs. The 6 pairs of solid elements, whose values rest on estimated surface energies, were 0.27 J/m² off (root mean square), but the 24 of a metal on a carbide, nitride or boride, mostly measured as liquid drops and then raised by 28% (the median by which the solid metals' calculated surface energies exceed their liquids' measured surface tensions), were 1.3 J/m² too high on average, and their differences hardly beat predicting none (1.15 against 1.26 J/m²). The work functions of 41 faces, nearly all of elements, were 0.31 eV off, and 0.11 eV too low on average. Works between other compounds, and the distance, are unchecked. About a fifth of the library was added after this comparison: most of its magnets, ordered alloys and semimetals, every crystal of over 24 atoms, and those with Pr, Nd or a noble gas.", "properties": {"work of separation": {"bar": "missed, with an error in a change of 1.18 J/m², against a bar of 0.45 and 1.44 for predicting no change", "least_change_taken_as_resolved": "1.45 J/m²"}, "contact potential": {"bar": "missed, with an error in a change of 0.41 eV, against a bar of 0.30 and 0.82 for predicting no change", "least_change_taken_as_resolved": "0.45 eV"}}}, "warnings": ["Nothing tests how far the two crystals would react in time, or whether this interface could be grown. Other faces, endings or oxygen contents can give very different values."], "substrate": {"formula": "ZrSi2", "space_group": "Cmcm", "lattice_lengths_A": [3.682, 14.811, 3.664], "face": "(021)", "cells_in_the_ending": 1, "outer_planes_before_relaxing": "Si, Si at 0.3 Å, Zr₂ at 1.2 Å, Si at 2.0 Å", "on_the_relaxed_bare_face": "each element's outermost atom lies at a depth of 0.0 Å for Si and 1.1 Å for Zr", "bare_work_function_eV": 4.88}, "film": {"formula": "Pt", "space_group": "Fm-3m", "lattice_lengths_A": [3.935, 3.935, 3.935], "face": "(111)", "cells_in_the_ending": 1, "outer_planes_before_relaxing": "Pt, Pt at 2.3 Å", "note": "The lattice lengths are the unstrained crystal's, and the bare levels the strained film's.", "bare_work_function_eV": 5.83}, "fit": "9 cells of Pt(111) on 2 of ZrSi₂(021), with [2-31] along [100], in 60.8 Å² and 102 atoms; the film is strained by +2.1% and −1.2% in the plane and −0.4% along its normal", "values": {"work_of_separation_J_per_m2": 4.53, "shortest_distance_across_A": 2.24, "contact_potential_eV": 0.95}, "standard_errors": {}, "definitions": {"work_of_separation_J_per_m2": "The energy to part the interface into two relaxed slabs, with the film still strained.", "shortest_distance_across_A": "The shortest distance between an atom of the substrate and one of the film.", "contact_potential_eV": "The film's work function less the substrate's, on the bare faces that join."}, "search": ["the learned potential PET-MAD, with D3's dispersion, relaxed 32 placings, and has a work of separation of 4.72 J/m² for this one", "ZrSi₂ ends, before relaxing and in one cell of its face, in Si, Si at 0.3 Å, Zr₂ at 1.2 Å, Si at 2.0 Å"], "other_endings": [], "bonding": "shortest distance across 2.24 Å (Pt–Si, the film's atom first); contacts within 1.17 times their covalent radii and 0.7 Å of both atoms' shortest: Pt–Si 19.7 per nm² at 2.24–2.79 Å, Pt–Zr 3.3 per nm² at 2.75–2.90 Å", "structure": {"cell_A": [[-7.364, 0.0, 0.0], [1.841, -8.262, 0.0], [0.0, 0.0, 38.4]], "symbols": "Si Si Zr Zr Si Si Si Si Zr Zr Si Si Si Si Zr Zr Si Si Si Si Zr Zr Si Si Si Si Zr Zr Si Si Si Si Zr Zr Si Si Si Si Zr Zr Si Si Si Si Zr Zr Si Si Pt Pt Pt Pt Pt Pt Pt Pt Pt Pt Pt Pt Pt Pt Pt Pt Pt Pt Pt Pt Pt Pt Pt Pt Pt Pt Pt Pt Pt Pt Pt Pt Pt Pt Pt Pt Pt Pt Pt Pt Pt Pt Pt Pt Pt Pt Pt Pt Pt Pt Pt Pt Pt Pt", "substrate_atoms": 48, "positions_from_the_learned_potential_A": [[0.0, -3.34, 6.7], [0.0, -7.18, 7.18], [-5.52, -1.56, 7.78], [-5.52, -5.12, 7.94], [-5.52, -7.87, 8.64], [0.0, -3.14, 9.03], [-0.0, -5.35, 9.95], [-5.52, -0.49, 10.38], [-5.52, -3.21, 11.04], [-5.52, -6.83, 11.31], [0.0, -1.29, 11.98], [0.0, -4.73, 12.32], [-0.0, -6.92, 13.28], [-5.52, -2.1, 13.62], [-5.52, -4.83, 14.29], [-0.0, -0.18, 14.56], [0.0, -2.91, 15.25], [0.01, -6.32, 15.63], [-5.55, -0.24, 16.56], [-5.51, -3.73, 16.87], [-5.49, -6.48, 17.6], [-0.02, -1.86, 17.86], [0.03, -4.56, 18.33], [0.02, -8.19, 18.8], [-3.68, -3.34, 6.7], [-3.68, -7.18, 7.18], [-1.84, -1.56, 7.78], [-1.84, -5.12, 7.94], [-1.84, -7.87, 8.64], [-3.68, -3.14, 9.03], [-3.68, -5.35, 9.95], [-1.84, -0.49, 10.38], [-1.84, -3.21, 11.04], [-1.84, -6.83, 11.31], [-3.68, -1.29, 11.98], [-3.68, -4.73, 12.32], [-3.68, -6.92, 13.28], [-1.84, -2.1, 13.62], [-1.84, -4.84, 14.29], [-3.69, -0.17, 14.57], [-3.67, -2.9, 15.21], [-3.68, -6.3, 15.61], [-1.83, -0.27, 16.55], [-1.85, -3.74, 16.85], [-1.85, -6.49, 17.56], [-3.71, -1.83, 17.79], [-3.62, -4.47, 18.48], [-3.68, -8.23, 18.85], [-2.66, -1.25, 31.7], [-1.57, -2.46, 29.42], [-3.76, -0.01, 27.18], [-2.68, -1.21, 24.95], [-1.6, -2.48, 22.72], [-3.1, -2.82, 20.28], [-1.43, -6.75, 31.7], [-0.34, -7.97, 29.42], [-2.53, -5.51, 27.18], [-1.45, -6.73, 24.92], [-0.36, -7.93, 22.63], [-3.67, -0.03, 20.25], [1.23, -7.67, 31.7], [-6.89, -0.63, 29.42], [0.13, -6.43, 27.18], [1.2, -7.64, 24.95], [-6.87, -0.61, 22.74], [-0.98, -1.06, 20.54], [-5.32, -0.33, 31.7], [-4.23, -1.54, 29.42], [-4.58, -7.35, 27.18], [-5.33, -0.3, 24.94], [-4.22, -1.52, 22.63], [-5.72, -1.89, 20.21], [-2.05, -4.0, 31.7], [-0.96, -5.22, 29.42], [-3.15, -2.76, 27.18], [-2.08, -3.98, 24.94], [-0.98, -5.21, 22.61], [-2.58, -5.56, 20.29], [0.61, -4.92, 31.7], [-5.66, -6.13, 29.42], [-0.49, -3.68, 27.18], [0.57, -4.87, 24.95], [-5.73, -6.06, 22.72], [0.03, -6.27, 20.1], [-4.09, -5.84, 31.7], [-3.0, -7.05, 29.42], [-5.19, -4.6, 27.18], [-4.11, -5.81, 24.95], [-3.01, -7.04, 22.64], [-4.81, -7.23, 20.51], [0.0, -2.16, 31.7], [-6.28, -3.38, 29.42], [-1.1, -0.92, 27.18], [-0.01, -2.14, 24.96], [-6.27, -3.34, 22.63], [-0.48, -3.61, 20.35], [-4.7, -3.08, 31.7], [-3.62, -4.3, 29.42], [-5.81, -1.84, 27.18], [-4.72, -3.05, 24.92], [-3.64, -4.3, 22.65], [-5.23, -4.58, 20.24]], "relaxed_positions_A": [[0.0, -3.34, 6.7], [0.0, -7.18, 7.18], [-5.52, -1.56, 7.78], [-5.52, -5.12, 7.94], [-5.52, -7.87, 8.64], [0.0, -3.14, 9.03], [-0.0, -5.35, 9.95], [-5.52, -0.49, 10.38], [-5.52, -3.21, 11.04], [-5.52, -6.83, 11.31], [0.0, -1.29, 11.98], [0.0, -4.73, 12.32], [0.0, -6.92, 13.28], [-5.52, -2.1, 13.62], [-5.52, -4.83, 14.3], [-0.0, -0.17, 14.58], [0.0, -2.91, 15.25], [0.01, -6.34, 15.62], [-5.56, -0.23, 16.61], [-5.5, -3.73, 16.91], [-5.49, -6.47, 17.62], [-0.02, -1.84, 17.91], [0.05, -4.54, 18.39], [0.03, -8.15, 18.85], [-3.68, -3.34, 6.7], [-3.68, -7.18, 7.18], [-1.84, -1.56, 7.78], [-1.84, -5.12, 7.94], [-1.84, -7.87, 8.64], [-3.68, -3.14, 9.03], [-3.68, -5.35, 9.95], [-1.84, -0.49, 10.38], [-1.84, -3.21, 11.04], [-1.84, -6.83, 11.31], [-3.68, -1.29, 11.98], [-3.68, -4.73, 12.32], [-3.68, -6.92, 13.28], [-1.84, -2.1, 13.62], [-1.84, -4.84, 14.3], [-3.69, -0.17, 14.58], [-3.68, -2.91, 15.22], [-3.68, -6.32, 15.61], [-1.84, -0.27, 16.59], [-1.84, -3.75, 16.89], [-1.85, -6.49, 17.58], [-3.72, -1.81, 17.85], [-3.62, -4.45, 18.53], [-3.69, -8.2, 18.93], [-2.66, -1.29, 31.74], [-1.58, -2.51, 29.46], [-3.76, -0.05, 27.22], [-2.66, -1.23, 24.99], [-1.61, -2.48, 22.77], [-3.12, -2.79, 20.35], [-1.44, -6.8, 31.74], [-0.35, -8.02, 29.46], [-2.54, -5.56, 27.22], [-1.44, -6.74, 24.96], [-0.37, -7.91, 22.69], [-3.67, -0.02, 20.3], [1.22, -7.72, 31.74], [-6.89, -0.67, 29.46], [0.12, -6.48, 27.22], [1.21, -7.66, 24.99], [-6.88, -0.61, 22.79], [-0.97, -1.02, 20.6], [-5.32, -0.38, 31.74], [-4.24, -1.59, 29.46], [-4.58, -7.4, 27.22], [-5.31, -0.32, 24.99], [-4.22, -1.5, 22.69], [-5.73, -1.86, 20.29], [-2.05, -4.05, 31.74], [-0.96, -5.26, 29.46], [-3.15, -2.81, 27.22], [-2.06, -4.01, 24.98], [-0.97, -5.19, 22.66], [-2.63, -5.53, 20.38], [0.61, -4.97, 31.74], [-5.67, -6.18, 29.46], [-0.49, -3.73, 27.22], [0.59, -4.89, 24.99], [-5.72, -6.06, 22.78], [-0.01, -6.23, 20.13], [-4.1, -5.88, 31.74], [-3.01, -7.1, 29.46], [-5.2, -4.64, 27.22], [-4.1, -5.84, 24.99], [-3.02, -7.03, 22.7], [-4.86, -7.17, 20.55], [-0.0, -2.21, 31.74], [-6.28, -3.43, 29.46], [-1.11, -0.97, 27.22], [0.0, -2.17, 25.0], [-6.26, -3.33, 22.67], [-0.52, -3.58, 20.4], [-4.71, -3.13, 31.74], [-3.62, -4.35, 29.46], [-5.81, -1.89, 27.22], [-4.7, -3.07, 24.97], [-3.65, -4.3, 22.71], [-5.26, -4.54, 20.27]], "largest_force_eV_per_A": 0.019}, "run_times": ["structure search with the learned potential PET-MAD and D3 (102 atoms): 155 s on 16 vCPUs (AMD EPYC).", "r²SCAN+rVV10 relaxation of a slab in our DFT code, 3 runs (48 to 102 atoms): 35 to 122 s each on 16 vCPUs (AMD EPYC).", "r²SCAN+rVV10 single point of a slab in our DFT code, 3 runs (48 to 102 atoms): 50 to 219 s each on 16 vCPUs (AMD EPYC, Intel Xeon)."]}